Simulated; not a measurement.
{"formula": "CuAu4In4", "space_group": "I-42m", "property": "relaxed structure and formation energy", "method": {"name": "r²SCAN", "program": "dft", "known_error": "On alloys and other crystals with few anions or none in our tests, it missed measured formation enthalpies by 0.05 eV per atom and volumes by 1.5% on average. Its competing phases and elements may have used any of our builds. Put on one zero, their energies agreed within 0.13 meV per atom in nine of ten, but about one magnetic run in fifty ended in another state."}, "notes": ["The values with spin–orbit coupling rest on a further run, with no atom moved. All the others leave it out.", "The hull is built from a list of measured and predicted phases of these elements, in the same method. Most of those were relaxed by a learned potential and then loosely by DFT, which in a few left the potential's cell as it was.", "In our tests the cohesive energies of 22 transition metals missed by 0.4 eV per atom on average, and a compound carries its elements' errors in proportion.", "The states at the Fermi level are averaged over about 0.1 eV.", "The formation energy is relative to fcc Cu, fcc Au and tetragonal In.", "Our list of phases has no other structure of this formula, so none was compared."], "caution": "Some of these results are doubtful; see the notes after them.", "structure": {"cell": {"a": 5.818, "c": 11.574}, "sites": [["Cu", "2a", 0, 0, 0], ["Au", "8i", 0.2408, 0.2408, 0.3794], ["In", "8i", 0.2396, 0.2396, 0.6395]], "relaxed_in": "r²SCAN", "before_relaxation": {"source": "a calculated one from the Alexandria database", "space_group": "I-42m", "cell": {"a": 5.924, "c": 11.731}, "sites": [["Cu", "2a", 0, 0, 0], ["Au", "8i", 0.2424, 0.2424, 0.3778], ["In", "8i", 0.2381, 0.2381, 0.6375]]}}, "values": {"formation_energy_eV_per_atom": -0.168, "energy_above_hull_meV_per_atom": 81, "cohesive_energy_eV_per_atom": 3.19, "band_gap_eV": 0.0, "states_at_fermi_level_per_eV_per_atom": 0.32, "unenhanced_sommerfeld_coefficient_mJ_per_K2_per_mol_of_atoms": 0.76, "density_g_per_cm3": 11.11, "volume_Å3_per_atom": 21.77, "magnetic_order": "none", "formation_energy_with_spin_orbit_eV_per_atom": -0.166, "band_gap_with_spin_orbit_eV": 0.0, "states_at_fermi_level_with_spin_orbit_per_eV_per_atom": 0.33, "dimensions_of_bonding": 3, "is_polar": false, "nearest_neighbours_Å": {"Cu–Au": 2.55, "Cu–In": 2.68}, "neighbours": {"Cu": "4 Au at 2.55 Å and 4 In at 2.68 Å", "Au": "1 Cu at 2.55 Å and 6 In at 2.78 to 3.03 Å", "In": "1 Cu at 2.68 Å and 6 Au at 2.78 to 3.03 Å"}, "shortest_distances_of_other_pairs_Å": {"In–In": 3.88, "Au–Au": 3.95}, "lowest_mixture_of_other_formulas": [{"formula": "AuIn", "space_group": "Cmcm", "share_of_atoms": 0.889, "formation_energy_eV_per_atom": -0.28, "structure_is_from": "our own calculations"}, {"formula": "Cu", "share_of_atoms": 0.111}], "energy_above_that_mixture_meV_per_atom": 81}, "notes_on_the_results": {"notes": ["DFT reaches this structure both by itself and after a learned potential has taken the relaxation's first steps. No distortion of lower symmetry was looked for, except any that an order of spins or orbitals brings, so the crystal may be unstable against one.", "In a separate calculation of its elastic constants at 0 K, a strain lowered the structure's energy, so it came out mechanically unstable. These values are for it undistorted.", "No lower state came from starting with parallel spins."]}, "run_times": {"relaxation_and_ground_state": ["The learned potential PET-MAD, first guess at the structure, which DFT may not use (9 atoms): 14 s on 4 vCPUs (AMD EPYC).", "r²SCAN single point, 6 runs (9 atoms): from 16 s (200 k-points, light settings) to 35 s (432 k-points) on 4 vCPUs (Intel Xeon), summing to 2.7 min.", "r²SCAN relaxation, 2 runs (9 atoms): 22 s (75 k-points, 4 steps) and 76 s (200 k-points, 9 steps) on 4 vCPUs (Intel Xeon).", "r²SCAN relaxation (9 atoms, 432 k-points, 4 steps): 7 s on 16 vCPUs (AMD EPYC).", "r²SCAN single point with band energies (9 atoms, 245 k-points, bands at 105 k-points): 16 s on 16 vCPUs (Intel Xeon).", "r²SCAN single point with density of states (9 atoms, 5×5×5 k-mesh, 10×10×10 k-mesh for the density of states): 41 s on 4 vCPUs (Intel Xeon).", "r²SCAN+SOC single point with density of states (9 atoms, 5×5×5 k-mesh, 10×10×10 k-mesh for the density of states): 51 s on 16 vCPUs (Intel Xeon).", "Together these used 41 vCPU-minutes."]}}